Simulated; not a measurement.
{"formula": "Mg4Ta2O9", "space_group": "P-3c1", "property": "relaxed structure and ground state", "method": {"name": "optB88-vdW", "program": "VASP 6.6.1", "in_general": "The crystal is relaxed with density functional theory in VASP, a plane-wave PAW code, using optB88-vdW, a nonlocal van der Waals functional, with spin. DFT starts from a learned potential's guess (PET-MAD or PET-OMat) where that lies near the starting structure, and from the starting structure too where the guess goes far. A few collinear magnetic orders are tried wherever a moment survives, and the relaxation keeps the starting symmetry unless such an order lowers it. All this is at 0 K, for perfectly ordered crystals, without zero-point energy, spin–orbit coupling or a Hubbard U. VASP gives the energies, forces and stresses, and our own optimiser moves the atoms and the cell, with the stress corrected for the finite cutoff."}, "values": {"volume_Å3_per_atom": 10.95, "density_g_per_cm3": 6.1, "formation_energy_eV_per_atom": -3.128, "band_gap_eV": 4.25, "least_direct_gap_eV": 4.26, "magnetic_order": "none"}, "structure": {"cell": {"a": 5.184, "c": 14.11}, "sites": [["Mg", "4d", "1/3", "2/3", 0.0165], ["Mg", "4d", "1/3", "2/3", 0.309], ["Ta", "4c", 0, 0, 0.1426], ["O", "6f", 0.2892, 0, 0.25], ["O", "12g", 0.0283, 0.347, 0.9155]], "relaxed_in": "optB88-vdW", "starting_structure": "a measured one from the Crystallography Open Database", "before_relaxation": {"space_group": "P-3c1", "cell": {"a": 5.165, "c": 14.046}, "sites": [["Mg", "4d", "1/3", "2/3", 0.0164], ["Mg", "4d", "1/3", "2/3", 0.3085], ["Ta", "4c", 0, 0, 0.1426], ["O", "6f", 0.29, 0, 0.25], ["O", "12g", 0.033, 0.351, 0.914]]}}, "measured": ["Measured at an unlisted temperature: a = 5.165 Å and c = 14.046 Å (Halle and Müller-Buschbaum, Zeitschrift für anorganische und allgemeine Chemie, 1988; COD 2002422). The relaxed volume is 1.2% larger. In the measured cell, the relaxed fractional coordinates put every atom within 0.04 Å of its measured place."], "notes_on_the_results": {"notes": ["Relaxed Mg₄Ta₂O₉: space group P-3c1, 30 atoms in the primitive cell, 10.95 Å³ per atom, 6.10 g/cm³", "Neighbours: Mg1 has 6 O (3 at 2.08 and 3 at 2.16 Å) [MgO₆ octahedron, angles 81 to 100°]. Mg2 has 6 O (3 at 2.03 and 3 at 2.21 Å) [MgO₆ octahedron, angles 79 to 104°]. Ta has 6 O (3 at 1.91 and 3 at 2.13 Å) [TaO₆ octahedron, uneven bonds, angles 75 to 103°]. O1 has 2 Mg at 2.03 Å and 2 Ta at 2.13 Å. O2 has 1 Ta at 1.91 Å and 3 Mg (1 at 2.08, 1 at 2.16 and 1 at 2.21 Å). The shortest Mg–Mg distance is 2.93 Å, Ta–Ta 3.03 Å and Mg–Ta 3.07 Å.", "Formation energy: −3.128 eV per atom, from hcp Mg (space group P6_3/mmc), bcc Ta (space group Im-3m) and O₂ molecules.", "Magnetism: no moments survive from a start with parallel spins.", "Band gap (optB88-vdW): 4.25 eV, indirect, from K to Γ. The least direct gap is 4.26 eV, at Γ."]}, "run_times": {"this_calculation": ["VASP, optB88-vdW single point, 2 runs (30 atoms): 5.6 min (72 k-points) and 7.7 min (36 k-points, spin-polarised, light settings) on 32 vCPUs (AMD EPYC).", "The learned potential PET-OMat, finite-difference Hessian to precondition DFT's relaxation (30 atoms): 14 s on 4 vCPUs (AMD EPYC).", "VASP, optB88-vdW relaxation (30 atoms, 36 k-points, 3 steps): 7.2 min on 32 vCPUs (AMD EPYC).", "VASP, optB88-vdW single point with band energies (30 atoms, 36 k-points, bands at 65 k-points): 8.3 min on 32 vCPUs (AMD EPYC).", "Together these used 15 vCPU-hours."]}}